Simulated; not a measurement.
{"formula": "Ba2YTaO6", "space_group": "I4/m", "property": "Seebeck coefficient against doping and temperature", "of": {"carriers": "electrons"}, "method": {"name": "Boltzmann equation at a constant relaxation time, on HSE06's bands with spin–orbit coupling, as our own script fitted them to its levels and r²SCAN's", "program": "The DFT code and BoltzTraP2 26.3.1", "known_error": "In our only tests with gaps over 1 eV in r²SCAN, on three oxides and TiCoSb, whose gaps reach 2.2 eV, it fell short of all 14 measured coefficients, typically by a third."}, "notes": ["BoltzTraP2 interpolated the bands from 325 k-points that symmetry leaves distinct, and misses further points near the edges by about 1 meV.", "Each mass is that of one parabolic band with as many electrons and the same conductivity or Seebeck coefficient.", "The values without an axis are for grains of all orientations side by side.", "While one sign of carrier conducts, the coefficient depends on how the relaxation time changes with energy, and not on its length. The second set of values has scattering in proportion to the density of states, which in doped crystals missed measurements by more, nearly always falling short, and sometimes had the wrong sign.", "Doping only moves the Fermi level in the static crystal's bands, which is crude at 10²¹ per cm³. Phonon drag and polarons are left out, and whether the crystal can be so doped or so heated isn't calculated.", "The remaining notes are on the crystal's structure and ground state.", "In a wide-gap oxide of Ti, V, Nb, Ta, Mo or W, the gap in r²SCAN is typically 0 to 15% below the measured edge of absorption, by our tests."], "caution": "Some of these results are doubtful; see the notes after them.", "values": {"net_doping_per_cm3": [1e+18, 1e+19, 1e+20, 1e+21], "seebeck_coefficient_microvolt_per_K": {"300 K": [-540, -347, -181, -71], "600 K": [-672, -474, -284, -123], "900 K": [-734, -536, -340, -160]}, "seebeck_coefficient_with_scattering_by_density_of_states_microvolt_per_K": {"300 K": [-425, -236, -99, -41], "600 K": [-565, -369, -192, -82], "900 K": [-647, -450, -261, -117]}, "seebeck_coefficient_by_axis_microvolt_per_K": {"a": {"300 K": [-551, -358, -189, -75], "600 K": [-681, -484, -293, -129], "900 K": [-742, -544, -348, -166]}, "c": {"300 K": [-528, -335, -172, -66], "600 K": [-659, -462, -272, -115], "900 K": [-722, -524, -329, -151]}}, "conductivity_over_relaxation_time_1e18_per_ohm_m_s": {"300 K": [0.038, 0.38, 3.7, 37], "600 K": [0.037, 0.37, 3.7, 36], "900 K": [0.036, 0.36, 3.6, 35]}, "conductivity_over_relaxation_time_by_axis_1e18_per_ohm_m_s": {"a": {"300 K": [0.029, 0.29, 3.0, 32], "600 K": [0.031, 0.31, 3.1, 32], "900 K": [0.032, 0.32, 3.2, 32]}, "c": {"300 K": [0.055, 0.54, 5.1, 45], "600 K": [0.049, 0.49, 4.8, 43], "900 K": [0.045, 0.45, 4.4, 41]}}, "fermi_level_above_the_conduction_band_bottom_eV": {"300 K": [-0.08, -0.02, 0.06, 0.21], "600 K": [-0.24, -0.12, 0.01, 0.19], "900 K": [-0.43, -0.25, -0.07, 0.17]}, "conductivity_mass_in_electron_masses": {"300 K": [0.75, 0.75, 0.76, 0.77], "600 K": [0.76, 0.76, 0.77, 0.78], "900 K": [0.78, 0.78, 0.78, 0.8]}, "seebeck_mass_in_electron_masses": {"300 K": [1.4, 1.5, 1.8, 2.4], "600 K": [2.0, 2.0, 2.1, 2.3], "900 K": [2.1, 2.2, 2.2, 2.2]}, "highest_power_factor_over_relaxation_time_1e10_W_per_m_K2_s": {"300 K": 19, "600 K": 55, "900 K": 90}, "doping_at_that_power_factor_per_cm3": {"300 K": 8e+20, "600 K": 9e+20, "900 K": 1e+21}, "seebeck_coefficient_at_that_power_factor_microvolt_per_K": {"300 K": -80, "600 K": -128, "900 K": -160}, "with_a_coefficient_of_at_least_100_microvolt_per_K": {"highest_power_factor_over_relaxation_time_1e10_W_per_m_K2_s": {"300 K": 18}, "doping_at_that_power_factor_per_cm3": {"300 K": 5e+20}, "seebeck_coefficient_at_that_power_factor_microvolt_per_K": {"300 K": -100}}, "gap_of_these_bands_eV": 5.02}, "structure": {"cell": {"a": 5.965, "c": 8.48}, "sites": [["Ba", "4d", 0, 0.5, 0.25], ["Y", "2a", 0, 0, 0], ["Ta", "2b", 0, 0, 0.5], ["O", "4e", 0, 0, 0.2645], ["O", "8h", 0.2394, 0.29, 0]], "relaxed_in": "r²SCAN", "starting_structure": "a calculated one from the Materials Project"}, "ground_state": {"method": "r²SCAN", "program": "dft", "energy_above_hull_meV_per_atom": 0, "magnetic_order": "none"}, "notes_on_the_results": {"notes": ["The bands are r²SCAN's, corrected by a fit to HSE06's own levels at 54 k-points. Near the edges the fit misses a point that is left out of it by about 2 meV, on average.", "The bands have a gap of 5.02 eV, against a gap of 4.02 eV in r²SCAN with spin–orbit coupling.", "Within 0.3 eV of their bottom, the conduction bands have minima at Γ (one valley), at Γ (one valley, 0.04 eV higher) and at Γ (one valley, 0.24 eV higher).", "The highest power factor is sought among the dopings of 10¹⁷ to 10²¹ per cm³ that give the coefficient the carriers' own sign, and leave the Fermi level within 0.5 eV of the gap. At 900 K it is still rising at one of those limits. At 300 K its coefficient is under 100 μV/K in size, so the carriers' own conduction of heat would leave a poor thermoelectric."]}, "run_times": {"this_property": ["r²SCAN+SOC single point with band energies, 5 runs (10 atoms, 4×4×4 k-mesh): from 11 s (bands at 36 k-points) to 21 s (bands at 86 k-points) on 16 vCPUs (AMD EPYC), summing to 81 s.", "r²SCAN+SOC single point with band energies (10 atoms, 4×4×4 k-mesh, bands at 6 k-points): 17 s on 4 vCPUs (AMD EPYC).", "Gaussian-process model of a hybrid's correction to the bands, 3 runs: 2 to 3 s each on 4 vCPUs (AMD EPYC), summing to 7 s.", "HSE06+SOC single point with band energies, 2 runs (10 atoms, 3×3×3 k-mesh, light settings): 62 s (bands at 20 k-points) and 1.9 min (bands at 28 k-points) on 16 vCPUs (AMD EPYC).", "BoltzTraP2, band interpolation and Boltzmann transport (10 atoms, 13 bands, 325 irreducible k-points): 8 s on 4 vCPUs (AMD EPYC).", "BoltzTraP2, band interpolation and search for valleys (10 atoms, 13 bands, 325 irreducible k-points): 4 s on 4 vCPUs (AMD EPYC).", "Together these used 70 vCPU-minutes."]}}